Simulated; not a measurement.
{"title": "H₂O breaking the Si–O back bond of (*O)₃Si(OH), with a neighbouring group of the surface as the proton's relay, on amorphous SiO₂ with 4.1 OH per nm², at site 1", "sort": "cleavage of a back bond", "process": "chemical etching, by neutral molecules or atoms in a vacuum, with no ions, light or solvent", "equation": "(*O)₃Si(OH) + H₂O(g) → (*O)₂Si(OH)₂ + *OH", "notation": "A star marks an atom that is bound to the rest of the solid, a dot a dangling bond, and (g) one molecule or atom in the gas.", "surface": "amorphous SiO₂ with 4.1 OH per nm². The values are those of this slab's site 1 alone, and a glass's other sites can differ widely, even with the same formula.", "molecules": ["H₂O, water"], "series": [{"series": "A molecule breaks one of a surface atom's bonds (the proton's relay: a group of the surface; the surface: amorphous SiO₂ with 4.1 OH per nm²; the site: 1; the bond: to *O (a back bond); the atom's end groups: (OH); the atom's bonds to the solid: 3)", "what_changes": "the etchant", "here": "H₂O"}, {"series": "A molecule breaks one of a surface atom's bonds (the etchant: H₂O; the surface: amorphous SiO₂ with 4.1 OH per nm²; the site: 1; the bond: to *O (a back bond); the atom's end groups: (OH); the atom's bonds to the solid: 3)", "what_changes": "the proton's relay", "here": "a group of the surface"}, {"series": "A molecule breaks one of a surface atom's bonds (the etchant: H₂O; the proton's relay: a group of the surface; the atom's end groups: (OH); the atom's bonds to the solid: 3; the kind of bond: one to the solid)", "what_changes": "the surface and its site, and where an atom has unlike bonds the one that breaks", "here": "amorphous SiO₂ with 4.1 OH per nm²; site 1; (*O)₃Si(OH); bond to *O (a back bond)"}, {"series": "A molecule breaks one of a surface atom's bonds (the etchant: H₂O; the proton's relay: a group of the surface; the surface: amorphous SiO₂ with 4.1 OH per nm²; the site: 1; the atom's end groups at first: (OH); the kind of bond: one to the solid; the earlier steps' gas: H₂O)", "what_changes": "the number of earlier steps on that atom", "here": "0, (*O)₃Si(OH), bond to *O (a back bond)"}], "method": {"slab": "The slab was cut from a glass that the learned potential PET-MAD-S 1.6 quenched from the melt, and that r²SCAN+rVV10 relaxed to zero stress. Its lower part is held, and the cut bonds there are capped with H or OH. That potential chose which silanols to condense, and annealed the top, and r²SCAN+rVV10 then chose among several forms. For this record DFT relaxed all but the 34 held atoms of the slab's 101 (Si₂₉H₁₂O₆₀), in a periodic cell of 12.05 by 12.04 Å at 91° (1.45 nm²) that is 27.5 Å high. The cell's sides and the held atoms' places were set beforehand, with our DFT code, another plane-wave PAW code.", "dft": "Plane-wave PAW DFT in VASP 6.6.1, with a cutoff of 500 eV, the Γ point alone, Gaussian smearing of 0.01 eV and a dipole correction. Each gas is one molecule in a box, at the same cutoff. The PAW datasets are VASP's H_GW, O_GW_new and Si, whose projectors are applied in real space on slabs. Structures were converged on r²SCAN+rVV10's own forces, to 0.03 eV/Å unless a doubt says otherwise, by our optimiser, in which a learned potential only chooses the next point. Each energy is then a single point from a fresh start, with its total moment held at a whole number. Where a closed shell on a slab had orbitals that polarise easily, or a narrow gap, a start with opposed moments was tried too, and a triplet if that won, if the gap was narrow or, in r²SCAN+rVV10, if one atom had filled and empty levels close together. A molecule with a small gap was tried at other total moments. Other methods began from r²SCAN+rVV10's moments, and on a slab kept an open shell's total. The lowest state is given, and that search can miss a lower one. The values in HSE06-D3(BJ), rev-vdW-DF2 and RPBE are such single points on r²SCAN+rVV10's structures, and not those methods' own minima or saddles. RPBE has no dispersion term, so can put a state that dispersion binds, as it does a large adsorbed molecule, far too high. The values on a finer k-mesh are single points on the same structures. Short launches in RPBE start each run, seed its spins, and print the charges of r²SCAN+rVV10's orbitals, which they then hold still. Their energies and forces, of which VASP can warn, aren't used. HSE06's exact exchange is on VASP's coarser grid (PRECFOCK = Fast), which by an estimate puts about 1% of such cases off by 0.02 to 0.05 eV, or over 10% of a small value.", "search": "Paths were searched with the potential PET-MAD (PET-MAD-S 1.6, learned from r²SCAN without spin), with D3(BJ) added. From 4 choices of reacting atoms it relaxed 160 poses with the bonds half made, tried to climb from 10 of them to saddles, and drove the bonds from 16 other starts, and found 15 paths, repeats included. 5 of the lowest paths were then tried in DFT. The record gives one that runs downhill from the gas if there is one, and otherwise the lowest, preferring those without side reactions. Each saddle has a negative curvature in DFT, and was followed down on both sides. A lower path, or another reaction altogether, may exist. Any barrier between the gas and the path's start wasn't searched for in DFT. Beside those counts, a second search from 28 new starts, with another learned potential, offered DFT two further paths. The lowest product was also sought by a second search, from new starts. Products were only sought at the bonds that have a relay nearby.", "clusters": "A value “on a cluster” is the slab's in HSE06-D3(BJ), plus the named method's less HSE06-D3(BJ)'s on H12O6Si3, which is cut from each structure around the reacting atoms, with H on its 8 cut bonds. A gas is its own cluster. Those runs are PySCF's, all-electron and scalar-relativistic (X2C), with density fitting and no counterpoise correction. The functionals are in x2c-TZVPPall with added diffuse functions, and the VV10 and rVV10 terms are evaluated on densities that were converged without them. CCSD(T) is on restricted Hartree–Fock orbitals in x2c-TZVPPall, with a frozen core, and without the empty natural orbitals that MP2 and HSE06 hardly fill. MP2 adds those orbitals and the step to x2c-QZVPPall with diffuse functions, without extrapolating. Whatever the cluster leaves out, such as most of a molecule's binding by dispersion, stays the hybrid's. As a test of the cut, the change from r²SCAN+rVV10 to HSE06-D3(BJ) in the barrier differs by 0.02 eV between cluster and slab, or 1% of that value. In six steps of deposition, ωB97M-V's values on a cluster lay a mean 0.07 eV (6%) from its values on the whole slab in our DFT code, mostly binding more, and 0.19 eV (25%) for one adsorption.", "zero_point_terms": "They are harmonic, from the vibrations of 13 atoms at and around the reacting bonds, with all the others held. DFT's are from central differences of 0.03 Å, which soften the turning of an X–H, so that a free H₂'s or HF's reads up to about 200i cm⁻¹. "}, "known_errors": ["Where 17 saddles from the same search were set against experiments, mostly for small molecules on silicon and metals, r²SCAN+rVV10's energy from the gas was off by 0.38 eV on average (70% of their mean size), and too low in 16. Against seven measured activation energies of eliminations from silanes, halodisilanes and germanes in the gas, r²SCAN+rVV10 with zero-point terms was off by 0.18 eV on average (8%), and missed our mark on the changes between like reactions (0.28 eV off, or about 100% of their mean size). On those molecules ωB97M-V (7%) and CCSD(T) (5%) met our marks. The highest step of one atom's removal didn't predict the measured activation energies of eight whole etches of Si and SiO₂, and missed our mark. Three of those, all by halogens or their atoms, had a stage for which no path to a stable product was found, and the other five were off by 0.8 eV on average (about 80%). These checks, and any counts of repeated searches, are from calculations in our DFT code, another code. The quickest 26 of 28 steps that were searched afresh in both codes had the same sort of outcome, though in one a search found only a part of the path. Their r²SCAN+rVV10 barriers and other energies differed by a mean 0.018 eV (under 2%), and by at most 0.05 eV but for two reaction energies (0.13 and 0.28 eV), whose searches probably found different products. The other 2 weren't compared.", "In a random 44 steps with a whole barrier, a harder search from another seed moved that by a mean 0.04 eV (3%), and lowered no highest saddle by over 0.05 eV, but in two it found only a barrier 0.3 or 0.5 eV (5 or 48%) higher. Of eight with a partial or stray path, it lowered one by 1.05 eV (75% of those barriers' mean). Of 11 with no barrier, it gave a saddle in one. ", "Energies are electronic ones, extrapolated to no smearing, with no zero-point, thermal or entropy terms and no spin–orbit coupling. They hold for this slab and coverage, and the slab's size wasn't varied for this case."], "doubts": ["This is one patch of 1.5 nm² of one glass, whose sites differ from each other and from other patches'. It has strained small rings, and hollows about 5 Å deep.", "Some of these results are doubtful; see the notes after them."], "reacting_bonds": {"mechanism_searched": "The reacting Si atom gains OH, and the O atom from which it parts gains H. The proton goes by way of a neighbouring group of the surface, which takes it and gives up one of its own.", "site_and_mechanism": "by a relay", "bonds_to_form": ["Si74–O102", "O96–H103", "O63–H97"], "bonds_to_break": ["O102–H103", "O96–H97", "Si74–O63"]}, "outcome": "One saddle was found on the path.", "values": [{"quantity": "barrier", "definition": "The energy of the saddle less that of the adsorbed complex. The path itself starts 0.50 eV above the latter, and no barrier between those two was calculated.", "eV": {"r²SCAN+rVV10": 1.48, "CCSD(T) on a cluster": 1.74, "HSE06-D3(BJ)": 1.61, "rev-vdW-DF2": 1.39, "RPBE": 1.74, "ωB97M-V on a cluster": 1.65, "r²SCAN+rVV10 on a finer k-mesh": 1.48}, "agreement": "The slab's 3 methods with dispersion span 0.22 eV, or 15% of r²SCAN+rVV10's value.", "zero_point_term_to_add_eV": {"r²SCAN+rVV10": -0.12}}, {"quantity": "saddle's energy from the gas", "definition": "The energy of the saddle less that of the reactants apart. It's negative where the saddle lies below the gas's level.", "eV": {"r²SCAN+rVV10": 0.76, "CCSD(T) on a cluster": 1.11, "HSE06-D3(BJ)": 0.95, "rev-vdW-DF2": 0.73, "RPBE": 1.39, "ωB97M-V on a cluster": 1.01, "r²SCAN+rVV10 on a finer k-mesh": 0.76}, "agreement": "The slab's 3 methods with dispersion agree on the sign, and span 0.22 eV, or 29% of r²SCAN+rVV10's value. RPBE, without dispersion, has the same sign as r²SCAN+rVV10.", "zero_point_term_to_add_eV": {"r²SCAN+rVV10": -0.02}}, {"quantity": "reverse barrier", "definition": "The energy of the saddle less that of the path's end.", "eV": {"r²SCAN+rVV10": 1.56, "CCSD(T) on a cluster": 1.76, "HSE06-D3(BJ)": 1.67, "rev-vdW-DF2": 1.48, "RPBE": 1.9, "ωB97M-V on a cluster": 1.71, "r²SCAN+rVV10 on a finer k-mesh": 1.56}, "agreement": "The slab's 3 methods with dispersion span 0.19 eV, or 12% of r²SCAN+rVV10's value.", "zero_point_term_to_add_eV": {"r²SCAN+rVV10": -0.08}}, {"quantity": "adsorption energy", "definition": "The energy of the adsorbed complex less that of the reactants apart. It's negative where the gas binds, before it reacts. Only places near the reacting sites were searched.", "eV": {"r²SCAN+rVV10": -0.71, "CCSD(T) on a cluster": -0.63, "HSE06-D3(BJ)": -0.66, "rev-vdW-DF2": -0.66, "RPBE": -0.35, "ωB97M-V on a cluster": -0.64, "r²SCAN+rVV10 on a finer k-mesh": -0.71}, "agreement": "The slab's 3 methods with dispersion agree on the sign, and span 0.05 eV, or 7% of r²SCAN+rVV10's value. RPBE, without dispersion, has the same sign as r²SCAN+rVV10.", "zero_point_term_to_add_eV": {"r²SCAN+rVV10": 0.1}}, {"quantity": "reaction energy", "definition": "The energy of the path's end less that of the reactants apart. It's negative where the step releases energy. The product is the minimum in which this path ends, and may not be the lowest.", "eV": {"r²SCAN+rVV10": -0.8, "CCSD(T) on a cluster": -0.65, "HSE06-D3(BJ)": -0.72, "rev-vdW-DF2": -0.75, "RPBE": -0.51, "ωB97M-V on a cluster": -0.7, "r²SCAN+rVV10 on a finer k-mesh": -0.8}, "agreement": "The slab's 3 methods with dispersion agree on the sign, and span 0.08 eV, or 10% of r²SCAN+rVV10's value. RPBE, without dispersion, has the same sign as r²SCAN+rVV10.", "zero_point_term_to_add_eV": {"r²SCAN+rVV10": 0.06}}, {"quantity": "reaction energy to the lowest product found", "definition": "The same equation's energy, to the lowest product of a separate search over sites and conformers, which a learned potential proposed and DFT relaxed. No path to that product was calculated. This case's series take this value. Its route or site: by a relay. In it Si74 is bonded to O77, O98, O102 and O63; O78 is bonded to H93 and Si71; O92 is bonded to H103 and Si71; H93 is bonded to O78; O102 is bonded to H104 and Si74; H103 is bonded to O92.", "eV": {"r²SCAN+rVV10": -1.29, "HSE06-D3(BJ)": -1.27, "rev-vdW-DF2": -1.23, "RPBE": -1.04, "r²SCAN+rVV10 on a finer k-mesh": -1.29}, "agreement": "The slab's 3 methods with dispersion agree on the sign, and span 0.06 eV, or 5% of r²SCAN+rVV10's value. RPBE, without dispersion, has the same sign as r²SCAN+rVV10."}], "rate_constants": {"about": "log₁₀ of rates in s⁻¹ over one saddle at one site, by harmonic transition-state theory. Each takes its method's energies, and r²SCAN+rVV10's quantum vibrations of the atoms that the zero-point terms cover, with those under 50 cm⁻¹ raised to that. The spread is that of the methods with dispersion. It isn't the whole error, since tunnelling, other paths, anharmonic motion and the other atoms' entropy are left out. None is given where a barrier is too low for the theory, or from a molecule that the method binds by under 3kT. They haven't been checked against measurements, and aren't rates of growth or etching.", "tables": [{"of": "From the gas over the saddle. It's for a free site and an ideal gas at 1 Torr, and holds while adsorbed molecules mostly desorb again. None is given where they would mostly fill the site.", "rates": [{"celsius": 25, "log10_per_second": {"r²SCAN+rVV10": null, "CCSD(T) on a cluster": -16.4, "HSE06-D3(BJ)": -13.8, "rev-vdW-DF2": -10.1, "RPBE": -21.1, "ωB97M-V on a cluster": -14.7}}, {"celsius": 250, "log10_per_second": {"r²SCAN+rVV10": -5.5, "CCSD(T) on a cluster": -8.9, "HSE06-D3(BJ)": -7.4, "rev-vdW-DF2": -5.2, "RPBE": -11.5, "ωB97M-V on a cluster": -7.9}, "spread_in_decades": 3.7}, {"celsius": 600, "log10_per_second": {"r²SCAN+rVV10": -2.7, "CCSD(T) on a cluster": -4.7, "HSE06-D3(BJ)": -3.8, "rev-vdW-DF2": -2.5, "RPBE": -6.3, "ωB97M-V on a cluster": -4.1}, "spread_in_decades": 2.2}]}, {"of": "From the adsorbed complex over the saddle. The molecule can desorb instead, so this doesn't rank gases by how readily they react.", "rates": [{"celsius": 25, "log10_per_second": {"r²SCAN+rVV10": -11.0, "CCSD(T) on a cluster": -15.4, "HSE06-D3(BJ)": -13.3, "rev-vdW-DF2": -9.5, "RPBE": -15.4, "ωB97M-V on a cluster": -14.0}, "spread_in_decades": 5.9}, {"celsius": 250, "log10_per_second": {"r²SCAN+rVV10": -1.3, "CCSD(T) on a cluster": -3.8, "HSE06-D3(BJ)": -2.6, "rev-vdW-DF2": -0.5, "RPBE": -3.8, "ωB97M-V on a cluster": -3.0}, "spread_in_decades": 3.3}, {"celsius": 600, "log10_per_second": {"r²SCAN+rVV10": 3.8, "CCSD(T) on a cluster": 2.3, "HSE06-D3(BJ)": 3.0, "rev-vdW-DF2": 4.3, "RPBE": 2.3, "ωB97M-V on a cluster": 2.8}, "spread_in_decades": 2.0}]}, {"of": "Backwards from the path's end over the saddle.", "rates": [{"celsius": 25, "log10_per_second": {"r²SCAN+rVV10": -13.4, "CCSD(T) on a cluster": -16.8, "HSE06-D3(BJ)": -15.3, "rev-vdW-DF2": -12.0, "RPBE": -19.1, "ωB97M-V on a cluster": -15.9}, "spread_in_decades": 4.8}, {"celsius": 250, "log10_per_second": {"r²SCAN+rVV10": -2.9, "CCSD(T) on a cluster": -4.8, "HSE06-D3(BJ)": -3.9, "rev-vdW-DF2": -2.1, "RPBE": -6.1, "ωB97M-V on a cluster": -4.3}, "spread_in_decades": 2.7}, {"celsius": 600, "log10_per_second": {"r²SCAN+rVV10": 2.7, "CCSD(T) on a cluster": 1.5, "HSE06-D3(BJ)": 2.0, "rev-vdW-DF2": 3.1, "RPBE": 0.7, "ωB97M-V on a cluster": 1.8}, "spread_in_decades": 1.6}]}]}, "states": {"about": "All of these are r²SCAN+rVV10's, unless a key names another method. An atom's number is its place in the cell, and a bonded neighbour is any atom within about 1.3 times the sum of the covalent radii, which at a saddle can be a mere contact. Energies count from the surface before the step, with any arriving gas far away. An imaginary wavenumber is from DFT's curvature along a direction that the optimiser's model gave, so its size is roughly a lower limit. Stiff vibrations are the harmonic ones above 1300 cm⁻¹, of the atoms around the reacting bonds alone. A slab's gap and edges are those of the whole thin slab at its k-points, surface states and underside included, so they aren't the material's own. Where a molecule has no bound empty level, its LUMO is a state of its box. The dipole is the whole cell's, and is positive where its positive end is on top. Bader's charges are from VASP's smooth valence density, in basins that critic2 found, and in tests lay up to 0.23 e from those of our DFT code (about 6% of Si's, and 10% of H's). ", "in_order": [{"state": "the surface before the step", "is": "a minimum", "lengths_Å": {"O63–H97": 3.87, "O96–H97": 0.97, "Si74–O63": 1.65}, "stiff_vibrations_per_cm": [3447, 3608], "bonded_neighbours_Å": {"O63": "Si48 1.62, Si74 1.65", "Si74": "O98 1.59, O77 1.62, O78 1.64, O63 1.65", "O96": "H97 0.97, Si72 1.63", "H97": "O96 0.97"}, "bader_charges_e": {"O63": -1.62, "Si74": 3.23, "O96": -1.48, "H97": 0.69}, "gap_eV": {"r²SCAN+rVV10": 6.2, "HSE06-D3(BJ)": 7.32}, "band_edges_from_the_vacuum_eV": {"r²SCAN+rVV10": {"highest_filled": -8.14, "lowest_empty": -1.94}, "HSE06-D3(BJ)": {"highest_filled": -9.09, "lowest_empty": -1.78}}, "dipole_e_Å": -0.5, "angles_deg": {"Si74–O63–Si48": 128}}, {"state": "the arriving gas", "is": "a molecule of H₂O", "lengths_Å": {"O102–H103": 0.96}, "stiff_vibrations_per_cm": [1629, 3778, 3882], "bonded_neighbours_Å": {"O102": "H103 0.96, H104 0.96", "H103": "O102 0.96"}, "bader_charges_e": {"O102": -1.25, "H103": 0.62}, "homo_lumo_gap_eV": {"r²SCAN+rVV10": 7.19, "HSE06-D3(BJ)": 7.95}}, {"state": "the adsorbed complex", "is": "a minimum off the path, the lowest that was found with the gas whole, which may lie at another site", "energy_eV": -0.71, "lengths_Å": {"O102–H103": 0.98, "O102–H93": 1.76, "H103–O98": 1.82}, "stiff_vibrations_per_cm": [1647, 3250, 3461, 3533, 3838], "bonded_neighbours_Å": {"H93": "O92 0.98", "O98": "H99 0.99, Si74 1.61", "O102": "H104 0.96, H103 0.98", "H103": "O102 0.98"}, "bader_charges_e": {"H93": 0.68, "O98": -1.51, "O102": -1.32, "H103": 0.68, "sum over the atoms from the gas": 0.01}, "gap_eV": {"r²SCAN+rVV10": 6.34, "HSE06-D3(BJ)": 7.46}, "dipole_e_Å": -0.28}, {"state": "the path's start", "is": "a minimum", "energy_eV": -0.21, "lengths_Å": {"Si74–O102": 1.99, "O96–H103": 1.54, "O63–H97": 3.23, "O102–H103": 1.01, "O96–H97": 0.97, "Si74–O63": 1.67}}, {"state": "the saddle", "is": "a saddle", "energy_eV": 0.76, "lengths_Å": {"Si74–O102": 1.78, "O96–H103": 1.06, "O63–H97": 1.21, "O102–H103": 1.42, "O96–H97": 1.25, "Si74–O63": 1.92}, "angles_deg": {"H103–O102–Si74": 102, "O63–Si74–O102": 87, "O102–H103–O96": 151, "H97–O96–H103": 90, "O96–H97–O63": 159, "Si74–O63–H97": 99}, "imaginary_wavenumber_per_cm": 815, "stiff_vibrations_per_cm": [1353, 1713, 2296, 3722, 3843], "bonded_neighbours_Å": {"O63": "H97 1.21, Si48 1.67, Si74 1.92", "Si74": "O98 1.64, O77 1.69, O78 1.69, O102 1.78, O63 1.92", "O96": "H103 1.06, H97 1.25, Si72 1.64", "H97": "O63 1.21, O96 1.25", "O102": "H104 0.97, Si74 1.78", "H103": "O96 1.06"}, "bader_charges_e": {"O63": -1.54, "Si74": 3.23, "O96": -1.45, "H97": 0.66, "O102": -1.39, "H103": 0.68, "sum over the atoms from the gas": -0.09}, "gap_eV": {"r²SCAN+rVV10": 5.98, "HSE06-D3(BJ)": 7.1}, "dipole_e_Å": -0.55}, {"state": "the path's end", "is": "a minimum", "energy_eV": -0.8, "lengths_Å": {"Si74–O102": 1.63, "O96–H103": 0.97, "O63–H97": 0.98, "O102–H103": 1.69, "O96–H97": 1.85, "Si74–O63": 3.92}, "stiff_vibrations_per_cm": [3472, 3552, 3656, 3867], "bonded_neighbours_Å": {"O63": "H97 0.98, Si48 1.59", "Si74": "O98 1.61, O77 1.62, O102 1.63, O78 1.63", "O96": "H103 0.97, Si72 1.61", "H97": "O63 0.98", "O102": "H104 0.97, Si74 1.63", "H103": "O96 0.97"}, "bader_charges_e": {"O63": -1.49, "Si74": 3.23, "O96": -1.5, "H97": 0.69, "O102": -1.51, "H103": 0.71, "sum over the atoms from the gas": -0.09}, "gap_eV": {"r²SCAN+rVV10": 6.15, "HSE06-D3(BJ)": 7.27}, "dipole_e_Å": -0.27}]}, "structures": {"about": "Positions in Å of the reacting groups and the atoms that hold them, with the vacuum along +z. The minima and saddles are r²SCAN+rVV10's. The slab is periodic in its plane, so two bonded atoms may be printed a cell apart.", "the path's start": "Si48 7.61 2.45 12.02; O63 7.18 2.80 13.53; Si72 8.15 6.60 14.77; Si74 7.56 1.94 14.92; O77 6.29 0.85 14.88; O78 8.73 0.73 14.84; O96 8.04 5.32 15.78; H97 7.20 4.90 15.99; O98 7.06 2.72 16.29; O102 9.14 3.11 15.25; H103 8.85 4.03 15.52; H104 9.76 3.20 14.50", "the saddle": "Si48 7.56 2.46 12.11; O63 7.20 2.83 13.70; Si72 8.12 6.21 14.64; Si74 7.71 1.67 15.15; O77 6.40 0.68 14.74; O78 8.81 0.41 14.91; O96 7.64 4.72 15.13; H97 7.33 3.90 14.25; O98 7.09 2.15 16.59; O102 9.03 2.80 15.47; H103 8.35 4.04 15.53; H104 9.69 2.88 14.77", "the path's end": "Si48 7.49 2.59 12.00; O63 6.62 3.31 13.12; Si72 8.19 6.21 14.73; Si74 8.13 0.94 15.86; O77 6.81 0.49 15.03; O78 9.34 -0.06 15.43; O96 7.64 4.80 15.30; H97 6.98 3.84 13.86; O98 7.85 0.94 17.45; O102 8.67 2.44 15.50; H103 8.17 4.05 15.62; H104 9.22 2.45 14.70"}, "notes_on_the_results": {"doubts": ["The path's start lies 0.50 eV above the adsorbed complex. No path up to it was converged, so a higher saddle may lie there."]}, "run_times": ["search for the lowest product with the learned potential PET-MAD and D3(BJ), 2 runs (104 atoms): 898 to 949 s each on 16 vCPUs (AMD EPYC).", "search for the step's paths with the learned potential PET-MAD and D3(BJ) (104 atoms): 4,784 s on 16 vCPUs (AMD EPYC).", "starts for a second search with the learned potential PET-MAD and D3(BJ) (104 atoms): 449 s on 8 vCPUs (AMD EPYC).", "searches for saddles and their ends with a learned potential, and not DFT (104 atoms): 144 s on one shared H100.", "single points on a second search's paths with the learned potential PET-MAD and D3(BJ) (104 atoms): 206 s on 4 vCPUs (AMD EPYC).", "first guesses at the step's saddles with the learned potential PET-MAD and D3(BJ) (104 atoms): 531 s on 16 vCPUs (AMD EPYC).", "relaxations with a learned potential, and not DFT (104 atoms): 73 s on one shared H100.", "checks of the proposed structures with the learned potential PET-MAD and D3(BJ) (104 atoms): 52 s on 8 vCPUs (AMD EPYC).", "single points of a molecule or a capped cluster in HSE06-D3(BJ), ωB97M-V, r²SCAN+rVV10, in a triple-zeta basis, in PySCF, 5 runs (3 to 21 atoms): 12 to 273 s each on 8 vCPUs (AMD EPYC).", "CCSD(T) of a molecule or a capped cluster in a triple-zeta basis, with MP2 in a quadruple-zeta one, in PySCF, 4 runs (18 to 21 atoms): 460 to 985 s each on 16 vCPUs (AMD EPYC, Intel Xeon).", "CCSD(T) of a molecule or a capped cluster in a triple-zeta basis, with MP2 in a quadruple-zeta one, in PySCF (3 atoms): 6 s on 8 vCPUs (AMD EPYC)."]}